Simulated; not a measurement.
{"formula": "CuAlTe2", "space_group": "I-42d", "property": "point defect", "of": {"defect": "Te on Al's site"}, "method": {"name": "HSE06 supercell at one k-point, with the atoms held where r²SCAN+rVV10 left them after a search in PBEsol, and corrected for its size", "program": "VASP 6.6.1, with our DFT code for the band gap and the permittivities, and pydefect 0.10.1 for the correction", "known_error": "This sort of defect wasn't checked systematically, but donors' levels deeper than 0.1 eV were 0.3 eV from measured ones on average, and anion vacancies' 0.5 eV."}, "notes": ["Charges from +3 to −3 were calculated, in a supercell of 48 atoms whose images lie 11.2 Å apart. There, at one mean-value k-point, away from Γ, VASP relaxed 25 defect structures with PBEsol, and then, with r²SCAN+rVV10, the best at each charge that the defect held. A relaxation stops, often at its first step in the second functional, once it is predicted to gain under 4 meV more in the first or 8 meV in the second, and that gain is counted. One that runs out of steps may have up to 50 meV left. The size correction (after Kumagai and Oba) uses a static permittivity of 9.9 to 10.3 by axis.", "Only the nearest neighbours are listed, so longer bonds may be left out.", "The remaining notes are on the crystal's structure and ground state.", "r²SCAN+rVV10 puts Cu's and Ag's filled d levels too high, so such a compound's gap is typically 0.6 to 1.1 eV too narrow, and can close.", "With spin–orbit coupling a gap in r²SCAN+rVV10 is usually too narrow, so it needn't be nearer the real one than the gap without."], "caution": "Some of these results are doubtful; see the notes after them.", "values": {"host_band_gap_eV": 2.26, "stable_charges": [1, 0, -1, -2, -3], "transition_levels": [{"charges": "+1/0", "above_valence_band_eV": 0.46, "below_conduction_band_eV": 1.8}, {"charges": "0/-1", "above_valence_band_eV": 0.87, "below_conduction_band_eV": 1.39}, {"charges": "-1/-2", "above_valence_band_eV": 1.48, "below_conduction_band_eV": 0.78}, {"charges": "-2/-3", "above_valence_band_eV": 1.66, "below_conduction_band_eV": 0.6}]}, "structure": {"cell": {"a": 6.014, "c": 11.955}, "sites": [["Cu", "4a", 0, 0, 0], ["Al", "4b", 0, 0, 0.5], ["Te", "8d", 0.2408, 0.25, 0.125]], "relaxed_in": "r²SCAN+rVV10", "starting_structure": "a calculated one from the Materials Project"}, "ground_state": {"method": "r²SCAN+rVV10", "program": "our DFT code", "energy_above_hull_meV_per_atom": 0, "magnetic_order": "none"}, "notes_on_the_results": {"notes": ["VASP then ran HSE06 on six of the defect's structures and on the perfect cell, with the atoms held. Those are the states that were stable in r²SCAN or might become so, and the hybrid hasn't tested any other charge. The valence-band top is the perfect cell's highest level, moved by r²SCAN's step from its k-point to the true top, and the gap of 2.3 eV is HSE06's by our DFT code. These values leave out spin–orbit coupling, which narrows the ground state's gap by 0.16 eV.", "As the Fermi level rises through the gap, the defect's charge goes from +1 to 0, then −1, then −2, then −3. (+1/0) lies 0.46 eV above the valence-band top and 1.80 eV below the conduction-band bottom. (0/−1) lies 0.87 eV above the valence-band top and 1.39 eV below the conduction-band bottom. (−1/−2) lies 1.48 eV above the valence-band top and 0.78 eV below the conduction-band bottom. (−2/−3) lies 1.66 eV above the valence-band top and 0.60 eV below the conduction-band bottom.", "Counting from the valence-band top, the study from r²SCAN+rVV10's energies, in the same gap, has (+1/0) at 0.54 eV; (0/−1) at 1.00 eV; (−1/−2) at 1.48 eV; (−2/−3) at 1.79 eV.", "At a charge of +1, it has 4 Te at 2.94 Å, where Al had 4 Te at 2.63 Å. At a charge of 0, with one unpaired electron and 69% of the atoms' spin on two Te, it has 4 Te at 2.89 to 3.38 Å, where Al had 4 Te at 2.63 Å, and lies 0.8 Å off the site. At a charge of −1, it has 3 Te at 2.85 to 2.96 Å and 1 Al at 3.04 Å, where Al had 4 Te at 2.63 Å, and lies 1.1 Å off the site. At a charge of −2, with one unpaired electron and 61% of the atoms' spin on two Te, it has 1 Al at 2.78 Å, 3 Te at 2.82 to 3.36 Å and 1 Cu at 3.37 Å, where Al had 4 Te at 2.63 Å, and lies 1.4 Å off the site, and one Te atom has moved 1.1 Å away from the defect's site. At a charge of −3, it has 1 Al at 2.69 Å and 2 Te at 2.84 to 2.91 Å, where Al had 4 Te at 2.63 Å, and lies 1.5 Å off the site, and one Te atom has moved 1.0 Å away from the defect's site.", "The charge −2 is stable by only 0.09 eV, which is within this method's error, so it may not be stable at all."]}, "run_times": {"this_property": ["Our DFT code, r²SCAN single point, 2 runs (8 atoms): 8 s (75 k-points) and 12 s (200 k-points) on 4 vCPUs (AMD EPYC).", "Our DFT code, r²SCAN single point with band energies, 3 runs (8 atoms): from 6 s (5×5×5 k-mesh, bands at 4 k-points) to 10 s (75 k-points, bands at 49 k-points) on 4 vCPUs (AMD EPYC), summing to 23 s.", "Our DFT code, HSE06 single point with band energies (8 atoms, 75 k-points, bands at 4 k-points): 73 s on 16 vCPUs (AMD EPYC).", "Our DFT code, r²SCAN DFPT Γ-point phonons, permittivity and Born charges with their ground state (8 atoms, 75 k-points, 7×7×7 k-mesh for the density and further k-points of its own for the field's response): 46 s on 16 vCPUs (AMD EPYC).", "pydefect, finite-size charge corrections, 35 runs: 2 to 4 s each on 4 vCPUs, summing to 87 s.", "Its runs, timed or not, include those on the perfect crystal, and the semilocal search for the defect's structures."]}}